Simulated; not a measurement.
{"formula": "Sc3O3Se", "space_group": "R-3", "property": "orbital make-up of the electronic states", "method": {"name": "r²SCAN, with Löwdin's projections of the states", "program": "our DFT code", "known_error": "In our tests on 61 crystals, our DFT code and VASP agreed within 0.05 eV on a centre and 1 point on a share nine times in ten, but another choice of orbitals often changes a share by 10 to 60% of itself, and typically moves a centre by 0.1 eV, or by 0.3 for an early metal's d and 0.7 for a metal's p."}, "notes": ["Our DFT code projects the states on free atoms' orbitals, made orthogonal by Löwdin's method, and our own script averages over energy, so counts and shares are approximate.", "A shell's centre is the mean energy of the middle 80% of its filled states, over all its element's atoms, and its marks are the means around their 10% and 90% points. Its count includes its share of the bonds, so a formally empty shell has one too.", "What a shell has below the lowest energy that is counted, as in the 2s bands of N, O and F, is left out, so its count can be short.", "Energies are from the valence-band top, and states are counted down to −12 eV. A shell may have gaps between its marks, so its centre is a mean and needn't be a level. Weight in a distant band can pull a mark far out, and the centre too.", "The shares of the highest filled and the lowest empty state are means over any states that are degenerate with them. Those within 0.3 eV can differ, since a flatter band nearby can outweigh that state.", "The rest of the states lies in shells that aren't named, such as most elements' outer s, or in no orbital, as between the atoms. Most metals' empty p shells aren't projected on, so their neighbours' counts and shares take in part of that weight.", "The d shell of Sc is wide enough to take in part of the neighbours' states, so its weight in the filled states can be too high.", "These states are calculated without spin–orbit coupling, which would split Se 4p."], "caution": "The crystal's structure or ground state is in some doubt; see the notes after the results.", "structure": {"cell": {"a": 6.119, "c": 19.304}, "sites": [["Sc", "18f", -0.0007, 0.3322, 0.2353], ["O", "18f", 0.0025, 0.3284, 0.1236], ["Se", "6c", 0, 0, 0.3331]], "relaxed_in": "r²SCAN", "starting_structure": "a calculated one from the Alexandria database"}, "values": {"filled_shells": {"Sc 3d": {"electrons_per_atom": 1.3, "centre_eV": -4.96, "lower_mark_eV": -7.0, "upper_mark_eV": -0.4}, "O 2p": {"electrons_per_atom": 5.0, "centre_eV": -5.84, "lower_mark_eV": -7.0, "upper_mark_eV": -4.2}, "Se 4p": {"electrons_per_atom": 4.8, "centre_eV": -3.95, "lower_mark_eV": -6.2, "upper_mark_eV": -2.6}}, "shares_within_0.3_eV_of_the_valence_band_top_percent": {"Sc 3d": 65, "O 2p": 6, "Se 4p": 2, "the rest": 27}, "shares_within_0.3_eV_of_the_conduction_band_bottom_percent": {"Sc 3d": 90, "O 2p": 4, "Se 4p": 1, "the rest": 5}, "shares_of_the_highest_filled_state_percent": {"Sc 3d": 64, "O 2p": 6, "Se 4p": 3, "the rest": 27}, "shares_of_the_lowest_empty_state_percent": {"Sc 3d": 92, "O 2p": 3, "the rest": 5}}, "ground_state": {"method": "r²SCAN", "program": "our DFT code", "energy_above_hull_meV_per_atom": 103, "magnetic_order": "none"}, "notes_on_the_results": {"notes": ["The remaining notes are on the crystal's structure and ground state.", "In r²SCAN, a gap as narrow as this crystal's is often half the real one, or less."]}, "run_times": {"this_property": ["Our DFT code, r²SCAN single point with density of states (14 atoms, 6×6×6 k-mesh, 11×11×11 k-mesh for the density of states): 33 s on 16 vCPUs (Intel Xeon)."]}}